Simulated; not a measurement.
{"film": "W", "face": "W(110)", "precursor": "W((CH3)3CN)2(N(CH3)2)2", "co_reactants": ["Al(CH3)3"], "about": "A calculated cycle of thermal atomic layer deposition (ALD), in growth on one face of the film itself, so it says nothing of nucleation on another material. Its values are calculated, and use a measurement only where they say so. The precursor and the process may never have been tried, and volatility wasn't calculated. * marks an adsorbed species, (g) a gas and (s) a solid. Formulas show which atoms are joined, and no multiple bonds.", "caveat": "In rev-vdW-DF2's tests of this slab with Cl, CO and an adatom, a finer k-mesh than the energies' moved an energy of adsorption by up to 0.04 eV (2.1%), a wider cell (where the site was the same) by 0.010 eV (0.5%), and more held layers by 0.02 eV (0.8%), where the percentages are of those energies' mean size.", "series": ["Thermal ALD on W(110) with Al(CH3)3, in which the metal's precursor changes", "Thermal ALD on W(110) from W((CH3)3CN)2(N(CH3)2)2, in which the co-reactant changes", "Thermal ALD from W((CH3)3CN)2(N(CH3)2)2 and Al(CH3)3, in which the film or its face changes"], "conditions": "W((CH3)3CN)2(N(CH3)2)2 at 10 Pa for 2 s, then Al(CH3)3 at 100 Pa for 10 s, each followed by 5 s in vacuum. Single Al(CH3)3 units are in equilibrium with larger molecules, which are taken to land as such units with no barrier.", "method": {"slab": "The slab was cut from the crystal at rev-vdW-DF2's lattice (a = 3.172 Å), and is 6.7 Å thick, with its lowest 50% of atoms held.", "dft": "Plane-wave PAW DFT in our DFT code. Each adsorbed fragment and each step was calculated alone on a slab about 11 to 14 Å wide. Learned potentials proposed poses and paths, and rev-vdW-DF2 gave the structures and the adsorbates' harmonic vibrations. r²SCAN+rVV10, optB88-vdW and RPBE are single points on those. optB88-vdW is close kin to rev-vdW-DF2, so their agreement shows little. RPBE has no dispersion, and can leave a molecule unbound on those structures, which acts as a false barrier to its landing, so its kinetics means little for bulky precursors.", "network": "The steps were listed by rule: the loss of each ligand, the scissions of small fragments, chosen transfers of H and of ligands, and the ways to volatile products. A step outside that list may be faster. A metal complex or silane that any of our cycles doses is taken only in the pose in which it lands, even where a step makes it on the face. Some have a form that is lower by 0.2 to about 2 eV, so such a step can be far too slow. A larger ligand breaks down only by the one or two routes that a rough search with the learned potential PET-MAD found easiest, and takes H in one order. That choice matters: for one Ru precursor, adding other cycles' carbon fragments cut the growth 7 to 600 times, and the precursor's own deposition thousands of times. The co-reactant by itself runs on all this cycle's steps, which depend on the precursor's ligands, so its own deposit, and whether growth counts as self-limited, can differ greatly between cycles on one face.", "rates": "Harmonic transition-state theory, on the adsorbates' own modes less a saddle's lowest, with those under 50 cm⁻¹ raised to that, and ideal gases with their full entropy. There's no tunnelling, and equivalent paths count once. Diffusion and a molecule's landing in its adsorbed state are assumed to have no barrier. An atom joins or leaves a solid, with no barrier, as a bare adatom. On a flat face a lone one usually lies well above the solid, so the last ligand may leave more easily at a real step or island. A metal atom can also do so with one of the face's O, as at a kink, and in a further run with one halogen. Either can give etching, which may or may not be real. Where DFT's layers of a compound film's own elements, or of Al or Zn, gather into islands, atoms also pass straight between those and the solids, which can speed etching as well as growth, though a step's values are a lone adatom's. Other atoms first have to leave theirs.", "simulation": "Our own mean-field rate equations, with 15 sites a nm² and nothing fitted to measurements, ran from the clean face for up to 100 cycles. Residues can go on building up for thousands, so even a growth that isn't marked as still changing may later fall, or stop. By-products never return, one with a metal, Si or B but no C or H leaves no faster than its vapour pressure in that functional allows (where it isn't also a reactant, and the calculated solids and 100 Pa of O2 can make it up; RPBE's is often many powers of ten above the others', and can give false etching), and the face keeps its structure. In a cycle, residues stay on top and block the face, and a solid that their chemical potentials favour is only noted. The precursor was also run by itself, on the steps that all its cycles on this face share, and once more with its metal's carbides, nitrides, oxides and phosphides free to grow and one atomic layer of the film within reach. Any carbon of its own can also become graphite, with no barrier, in a third such run, and in no other. In those three its own O, and its N except on a nitride, are crowded as its other fragments are. No other solid has a surface of its own, so the model can miss the growth of an oxide that ends a real window. The cycles ended sooner only where they repeated exactly, or were very slow to integrate. Any others are marked as still changing if their deposit varied by over 5% plus 0.005 atoms a nm² in the last 30, unless they swing. A swing's mean can depend on the time steps. Bare foreign adatoms that are under 1e-20 a site name no solid, unless the face also holds islands of them, or bare carbon chains.", "crowding": "A fragment's binding weakens as in DFT's layers of it, or of one with the same two or more atoms other than H, and steeply beyond the densest, which a small cell can make too sharp for a large ligand. Any other, and NH3, is raised by the layer's spreading pressure times its van der Waals footprint, and if it's volatile by at most its binding. Any attraction in DFT's layers is left out, unless single atoms gather into islands. A gas with a calculated vapour pressure counts as volatile above 1e-4 Pa, a sharp switch that can itself start or stop the growth. Only this cycle's own layers lend their curves, so another cycle on this face may crowd the same fragment differently. A molecule that may lie on top of the layer takes almost no room, so one that evaporates slowly can pile up past a layer. A metal complex's saddle is raised as its reactants are, and any other by the mean of its two sides. There are no hydrogen bonds between unlike species, so NH3 and H2O are hindered too much. In 5678 of our rev-vdW-DF2 calculations of a fragment or a saddle in a layer of another, made after this rule was chosen, the mean rise was 0.52 eV, and 0.80 eV by this rule, whose mean error was 0.50 eV (77% of the rises' mean size). 40% of those layers were of O, CO, Cl or F, and 75% on pure metals. A full layer can jam, since a step's products need their whole size in it, which can give a false lack of growth. Growth can be very sensitive to those sizes: making one residue 7% smaller cut one cycle's a hundredfold, and giving fragments that differ only in H their own sizes, in place of one, moved some onsets by over 200 K, in several functionals alike. The model also assumes that H crowds only H, that bare metal atoms crowd only each other, that a co-reactant's own O, N, halogen, Si, B, Al or Zn species crowd only each other (but for O beside a halide or oxide precursor), and that all the rest crowd each other. In DFT's layers those groups do crowd each other. The assumption stands in for a real layer's defects and for reactions on top of it, so the groups' amounts can add up to more than a real face holds. One further run has a single group. Where a layer was calculated in two cells, and its lone fragment binds more strongly in the wider one than in the narrower, that gain is left out, as is any smaller repulsion."}, "checks_against_measurements": ["This model missed our pass mark against published processes (70% of each outcome right, and temperatures within 50 K, better than guessing their median and 75% in order). So did an earlier version, whose cases guided its changes. It ran at its own doses, on flat faces, and is fitted to no case, but wasn't built blind to any. Growth counted, self-limited or not, at any temperature that the paper tried, unless one foreign solid stayed favoured. The figures are rev-vdW-DF2's. Its new cases are too few for a pass. Of 6 processes that grew the metal, it grew it in 3, but all of those are just old cases with one more dose. In 6 that grew an oxide or a nitride, it grew no metal, but nothing else either. For 7 precursors, its temperatures of decomposition were a mean 219 K from the published ones (42% of the absolute temperature; +162 K with its sign), or 120 K (23%; +40 K) if their carbon can become graphite, against 85 K for guessing their median. Many of the published ones are only upper bounds, and one is disputed. On the old cases, which are no test of the changes, it grew the metal in 19 of the 24 that did (RPBE in 4, and rev-vdW-DF2 in 2 if every adsorbate crowds every other), and wrongly in 3 of the 11 that didn't. It was off by 78 K (16%; +58 K) in 18 lowest reported temperatures of growth, against 47 K for guessing, and by 267 K (50%; +255 K) in 8 of decomposition, or 126 K (24%; +37 K) with graphite, against 86 K. Temperatures outside 50 to 650 °C count as those ends, and without graphite 9 of the 15 precursors didn't decompose below 650 °C. Most of the processes that grew the metal burn the ligands of Ru, Rh or Ir, and none confirms the model's growth from a chloride, or of a silicide or an aluminide.", "The model also missed our pass mark on published processes for Co, Cu, Ni, Pt, W and four nitrides, with no silicide or aluminide among them. They were listed beforehand, but the model was then changed after runs on closely related cycles, and a few weren't calculated. In rev-vdW-DF2 it grew the metal in 13 of 15 that did (7 if every adsorbate crowds every other, and 4 in RPBE), though two of those were only a Cu precursor's own decomposition. The count stayed at 13 until more of nitrogen's steps were added, which made it 14, but that came after these results had been seen, so the gain is no test. It grew the metal in just 2 of 12 more that had been set aside as poorer tests. It grew a conducting nitride in 2 of 10 that did, and only from 450 °C. Of 28 that gave an oxide, another nitride or nothing, it wrongly grew the conductor in 11 (4 with that crowding), and nothing in 14. With O₂ or O₃ as the only co-reactant, all 12 processes of Co, Cu, Ni and W really gave oxides, but it gave the metal in 7. It was off by a mean 122 K (23% of the absolute temperature; +89 K with its sign) in 11 lowest reported temperatures of growth, most of all on the nitrides, against 79 K for guessing their median. In 11 temperatures of decomposition, many only bounds and none on Cu or Ni, it was off by 264 K (51%; +264 K), or 135 K (26%; +84 K) with graphite, against 66 K. Those figures count as 650 °C the 2 that didn't grow below that, and the 7 that didn't decompose (1 with graphite).", "Against the tabulated enthalpies of 26 whole reactions of 12 precursors (halides, carbonyls and RuO₄), for each molecule of precursor, the mean absolute error was 1.57 eV (47% of the mean size) in rev-vdW-DF2, 1.59 (47%) in r²SCAN+rVV10, 1.94 (57%) in optB88-vdW and 1.76 (52%) in RPBE. Every one was too far uphill in every method, so the methods' spread doesn't show this error. VASP repeated three of them in all but RPBE, and was a further 0.05 to 0.36 eV uphill (2% to 13% of the error). In rev-vdW-DF2, 93 differences between them of over 0.3 eV (5.1 on average) were 15% off, and 95% had the right sign. So rev-vdW-DF2 missed our pass mark (0.5 eV and 15%). For 3 that burn two precursors' ligands, the mean absolute error was 5.53 eV (8.9% of the mean size) in rev-vdW-DF2, 4.46 (7.1%) in r²SCAN+rVV10, 5.67 (9.1%) in optB88-vdW and 4.88 (7.8%) in RPBE. So rev-vdW-DF2 missed our pass mark (the same).", "Against 15 barriers of small molecules on Ru, Rh, Ir and NiAl, derived from measurements (three are those of functionals that match molecular beams, one of them RPBE), the mean absolute error was 0.41 eV (46% of the mean size) in rev-vdW-DF2, 0.50 (55%) in r²SCAN+rVV10, 0.35 (39%) in optB88-vdW and 0.16 (18%) in RPBE. On average rev-vdW-DF2 put the 7 from the gas 0.56 eV (77%) too low, the 5 splittings on the surface 0.29 eV (31%) too low and the 3 recombinations 0.28 eV (22%) too high. In rev-vdW-DF2, 29 differences between them of over 0.2 eV (0.87 on average) were 58% off, and 86% had the right sign. So rev-vdW-DF2 missed our pass mark (0.2 eV and 25%, with differences under 50% off and 85% right in sign). RPBE met it. Trends between faces are barely tested. No measured case had a halogen, a precursor or a large ligand, or was on Mo or a silicide.", "Against 9 binding energies of H, O and small molecules on Ru, Rh and Ir, derived from measurements, the mean absolute error was 0.33 eV (29% of the mean size) in rev-vdW-DF2, 0.49 (43%) in r²SCAN+rVV10, 0.33 (29%) in optB88-vdW and 0.29 (25%) in RPBE. In rev-vdW-DF2, all of them were too strong. RPBE's error is mostly that of NH₃ and two alkanes, which it binds too weakly or not at all. In rev-vdW-DF2, 7 differences between them of over 0.2 eV (0.61 on average) were 25% off, and 100% had the right sign. So rev-vdW-DF2 missed our pass mark (0.2 eV and 25%, with differences under 50% off and 85% right in sign). Trends between faces are barely tested. No measured case had a halogen, a precursor or a large ligand, or was on Mo or a compound."], "this_network": {"fragments": 82, "steps": {"with a saddle": 115, "with no saddle on their lowest proposed path": 6, "with an estimated top": 2}, "layers": 15}, "how_steps_are_given": "Each functional's list is the reaction energy and the barrier (electronic, in eV), and log10 of the rate constant per second at 200, 300 and 400 °C. All are for the bare face, and count from reactants that lie apart, so crowding changes them. A rate is the constant times each reactant's coverage, and a landing's is for one site at its dose's pressure. The bonds and the prefactor are rev-vdW-DF2's, and the prefactor goes with the electronic barrier at 300 °C. The lists of fastest steps rank only scissions, chosen transfers and desorption, and not additions or most other reverse steps, which may be faster.", "cycle": {"simulation": "rev-vdW-DF2's at 400 °C", "outcome": "no growth of W, with solid C favoured", "route": "A closed route for one unit of film, which doesn't run at any useful rate. It's pieced together from the commonest steps in any of that simulation's cycles, with a preference for taking up a co-reactant and for ordinary by-products. On balance this route takes up no Al(CH3)3.", "net": {"reaction": "W((CH3)3CN)2(N(CH3)2)2(g) → W(s) + 2 CH3C(CH2)CH3(g) + 2 C2H2(g) + 5 H2(g) + 2 N2(g)", "electronic energy, and free energy at 200, 300 and 400 °C with each gas at 1 bar, in eV": {"rev-vdW-DF2": [8.86, 0.61, -0.8, -2.22], "r²SCAN+rVV10": [9.6, 1.34, -0.07, -1.49], "optB88-vdW": [8.81, 0.55, -0.85, -2.28], "RPBE": [7.04, -1.22, -2.63, -4.05]}, "agreement": "The functionals agree on the sign at 300 °C, where they differ by up to 2.56 eV, or 235% of its mean size.", "by_other_methods": {"about": "Enthalpy at 298 K, partly from measurement. The gases and the solid's free atoms are in each method, in Gaussians, with rev-vdW-DF2's vibrations. The atoms condense by their elements' measured enthalpies of sublimation (CRC Handbook, 2000), and a compound forms from its elements in rev-vdW-DF2. It has no spin–orbit coupling, whose lowering of a heavy atom would put deposition further downhill. No rate or simulation uses it. Against the tabulated enthalpies of 12 reductions of gaseous halides and oxides by H₂, the mean absolute error was 0.46 eV (20% of the mean size) in ωB97M-V, 0.55 (23%) in ωB97M(2) and 0.35 (15%) in CCSD(T). So ωB97M-V missed our pass mark (0.5 eV and 15%). On the 26 reactions by which the slabs' methods were checked, the mean absolute error was 0.72 eV (21% of the mean size) in ωB97M-V, 0.85 (25%) in ωB97M(2) and 0.32 (9.4%) in CCSD(T). On the 3 that burn ligands, the mean absolute error was 1.68 eV (2.7% of the mean size) in ωB97M-V, 1.68 (2.7%) in ωB97M(2) and 0.32 (2.1%) in CCSD(T) (on the 1 that gave a value). No scored case had Rh or Ir.", "enthalpy_at_25_°C_eV": {"ωB97M-V": 6.29, "ωB97M(2)": 7.07}}}, "doses": [{"dose": "W((CH3)3CN)2(N(CH3)2)2", "sum": "W((CH3)3CN)2(N(CH3)2)2(g) → W(s) + 2 CH3C(CH2)CH3(g) + 5 H2(g) + 2 C2* + 4 H* + 4 N*", "steps": [{"step": "W((CH3)3CN)2(N(CH3)2)2(g) → W((CH3)3CN)2(N(CH3)2)2*", "rev-vdW-DF2": [-4.58, 0.0, 3.6, 3.6, 3.5], "r²SCAN+rVV10": [-5.2, 0.0, 3.6, 3.6, 3.5], "optB88-vdW": [-4.61, 0.0, 3.6, 3.6, 3.5], "RPBE": [-0.61, 0.0, -0.2, -1.4, -2.1]}, {"step": "W((CH3)3CN)2(N(CH3)2)2* → W((CH3)3CN)2(N(CH3)2)* + N(CH3)2*", "rev-vdW-DF2": [-0.97, 0.19, 12.0, 12.3, 12.5], "r²SCAN+rVV10": [-1.11, 0.18, 12.1, 12.4, 12.6], "optB88-vdW": [-0.86, 0.2, 11.9, 12.2, 12.5], "RPBE": [-1.41, 0.0, 13.0, 13.1, 13.1], "bonds_at_the_saddle": "W–N 3.57 Å", "log10_prefactor": 14.0}, {"step": "W((CH3)3CN)2(N(CH3)2)* → W((CH3)3CN)2* + N(CH3)2*", "rev-vdW-DF2": [-0.44, 0.96, 2.8, 4.5, 5.7], "r²SCAN+rVV10": [-0.4, 1.01, 2.3, 4.1, 5.3], "optB88-vdW": [-0.46, 1.0, 2.4, 4.1, 5.4], "RPBE": [-0.55, 1.39, -1.8, 0.7, 2.5], "bonds_at_the_saddle": "W–N 2.59 Å", "log10_prefactor": 12.9}, {"step": "W((CH3)3CN)2* → W(CH3C(CH2)(CH3)N)((CH3)3CN)* + H*", "rev-vdW-DF2": [-0.76, 0.68, 6.2, 7.1, 7.8], "r²SCAN+rVV10": [-1.08, 0.5, 8.2, 8.8, 9.2], "optB88-vdW": [-0.46, 0.98, 3.1, 4.5, 5.6], "RPBE": [0.06, 1.5, -2.4, 0.0, 1.7], "bonds_at_the_saddle": "C–H 1.41 Å", "log10_prefactor": 13.2}, {"step": "W(CH3C(CH2)(CH3)N)((CH3)3CN)* → W((CH3)3CN)* + CH3C(CH2)(CH3)N*", "rev-vdW-DF2": [-0.15, 0.86, 5.2, 6.9, 8.0], "r²SCAN+rVV10": [-0.23, 1.01, 3.6, 5.5, 6.9], "optB88-vdW": [-0.17, 0.74, 6.5, 7.9, 8.9], "RPBE": [-0.37, 0.4, 10.2, 10.9, 11.5], "bonds_at_the_saddle": "W–C 3.19 Å", "log10_prefactor": 14.5}, {"step": "W((CH3)3CN)* → W(CH3C(CH2)(CH3)N)* + H*", "rev-vdW-DF2": [-0.2, 0.68, 6.5, 7.6, 8.3], "r²SCAN+rVV10": [-0.3, 0.7, 6.3, 7.4, 8.2], "optB88-vdW": [-0.15, 0.75, 5.8, 7.0, 7.8], "RPBE": [-0.17, 0.72, 6.1, 7.2, 8.0], "bonds_at_the_saddle": "C–H 1.49 Å", "log10_prefactor": 13.5}, {"step": "W(CH3C(CH2)(CH3)N)* → W* + CH3C(CH2)(CH3)N*", "rev-vdW-DF2": [-0.29, 0.15, 11.0, 11.3, 11.5], "r²SCAN+rVV10": [-0.36, 0.14, 11.1, 11.4, 11.6], "optB88-vdW": [-0.22, 0.16, 10.8, 11.1, 11.4], "RPBE": [-0.25, 0.21, 10.4, 10.8, 11.0], "bonds_at_the_saddle": "W–C 2.58 Å", "log10_prefactor": 12.6}, {"step": "CH3C(CH2)(CH3)N* → CH3C(CH2)CH3* + N*", "times": "2", "rev-vdW-DF2": [-0.45, 0.71, 6.4, 7.6, 8.5], "r²SCAN+rVV10": [-0.59, 0.73, 6.2, 7.4, 8.3], "optB88-vdW": [-0.42, 0.72, 6.3, 7.5, 8.4], "RPBE": [-0.45, 0.74, 6.0, 7.3, 8.2], "bonds_at_the_saddle": "C–N 1.98 Å", "log10_prefactor": 13.9}, {"step": "CH3C(CH2)CH3* → CH3C(CH2)CH3(g)", "times": "2", "rev-vdW-DF2": [1.7, 1.7, -0.6, 2.6, 4.9], "r²SCAN+rVV10": [2.02, 2.02, -3.9, -0.1, 2.5], "optB88-vdW": [1.58, 1.58, 0.7, 3.7, 5.8], "RPBE": [0.5, 0.5, 12.2, 13.1, 13.1], "log10_prefactor": 17.6}, {"step": "N(CH3)2* → CH3NCH2* + H*", "times": "2", "rev-vdW-DF2": [-0.93, 0.49, 8.7, 9.4, 9.9], "r²SCAN+rVV10": [-1.16, 0.49, 8.6, 9.3, 9.8], "optB88-vdW": [-0.8, 0.57, 7.8, 8.7, 9.3], "RPBE": [-0.86, 0.54, 8.1, 8.9, 9.5], "bonds_at_the_saddle": "C–H 1.47 Å", "log10_prefactor": 13.7}, {"step": "CH3NCH2* → CH3NCH* + H*", "times": "2", "rev-vdW-DF2": [-0.7, 0.27, 11.2, 11.6, 11.9], "r²SCAN+rVV10": [-0.89, 0.28, 11.1, 11.5, 11.8], "optB88-vdW": [-0.64, 0.3, 11.0, 11.4, 11.7], "RPBE": [-0.67, 0.29, 11.0, 11.4, 11.7], "bonds_at_the_saddle": "C–H 1.63 Å", "log10_prefactor": 14.0}, {"step": "CH3NCH* → CH3N* + CH*", "times": "2", "rev-vdW-DF2": [-1.26, 0.59, 7.2, 8.2, 8.9], "r²SCAN+rVV10": [-1.36, 0.69, 6.2, 7.4, 8.2], "optB88-vdW": [-1.29, 0.53, 7.8, 8.7, 9.4], "RPBE": [-1.3, 0.57, 7.4, 8.4, 9.1], "bonds_at_the_saddle": "C–N 2.00 Å", "log10_prefactor": 13.4}, {"step": "CH3N* → CH2N* + H*", "times": "2", "rev-vdW-DF2": [-0.19, 0.52, 8.1, 8.8, 9.3], "r²SCAN+rVV10": [-0.3, 0.49, 8.4, 9.1, 9.6], "optB88-vdW": [-0.13, 0.6, 7.2, 8.1, 8.7], "RPBE": [-0.11, 0.62, 7.0, 7.9, 8.6], "bonds_at_the_saddle": "C–H 1.56 Å", "log10_prefactor": 13.4}, {"step": "CH2N* → HCN* + H*", "times": "2", "rev-vdW-DF2": [-0.84, 0.38, 10.5, 10.9, 11.3], "r²SCAN+rVV10": [-1.12, 0.27, 11.6, 11.9, 12.1], "optB88-vdW": [-0.72, 0.49, 9.3, 10.0, 10.5], "RPBE": [-0.79, 0.45, 9.7, 10.3, 10.7], "bonds_at_the_saddle": "C–H 1.45 Å", "log10_prefactor": 14.3}, {"step": "HCN* → CN* + H*", "times": "2", "rev-vdW-DF2": [-0.06, 1.19, 2.1, 4.1, 5.5], "r²SCAN+rVV10": [-0.16, 1.24, 1.5, 3.6, 5.1], "optB88-vdW": [-0.03, 1.22, 1.8, 3.8, 5.3], "RPBE": [-0.04, 1.24, 1.5, 3.6, 5.1], "bonds_at_the_saddle": "C–H 1.61 Å", "log10_prefactor": 14.5}, {"step": "CN* → C* + N*", "times": "2", "rev-vdW-DF2": [-0.63, 1.5, -2.3, 0.4, 2.3], "r²SCAN+rVV10": [-0.75, 1.57, -3.1, -0.3, 1.8], "optB88-vdW": [-0.63, 1.48, -2.1, 0.6, 2.5], "RPBE": [-0.54, 1.49, -2.2, 0.5, 2.4], "bonds_at_the_saddle": "C–N 1.85 Å", "log10_prefactor": 13.6}, {"step": "CH* → C* + H*", "times": "2", "rev-vdW-DF2": [0.11, 1.28, 0.6, 2.8, 4.4], "r²SCAN+rVV10": [0.01, 1.27, 0.7, 2.9, 4.4], "optB88-vdW": [0.17, 1.33, 0.1, 2.3, 4.0], "RPBE": [0.25, 1.32, 0.2, 2.5, 4.1], "bonds_at_the_saddle": "C–H 1.58 Å", "log10_prefactor": 14.1}, {"step": "2 C* → C2*", "times": "2", "rev-vdW-DF2": [-0.17, 1.71, -4.8, -1.7, 0.5], "r²SCAN+rVV10": [-0.07, 1.87, -6.5, -3.1, -0.7], "optB88-vdW": [-0.24, 1.65, -4.1, -1.1, 1.0], "RPBE": [-0.37, 1.5, -2.5, 0.2, 2.2], "bonds_at_the_saddle": "C–C 2.04 Å", "log10_prefactor": 13.4}, {"step": "2 H* → H2*", "times": "5", "rev-vdW-DF2": [1.03, 1.07, 2.5, 4.6, 6.0], "r²SCAN+rVV10": [1.21, 1.23, 0.6, 3.0, 4.8], "optB88-vdW": [1.0, 1.05, 2.8, 4.7, 6.1], "RPBE": [1.01, 1.06, 2.7, 4.7, 6.1], "bonds_at_the_saddle": "H–H 1.05 Å", "log10_prefactor": 14.0}, {"step": "H2* → H2(g)", "times": "5", "rev-vdW-DF2": [0.43, 0.43, 10.3, 11.0, 11.5], "r²SCAN+rVV10": [0.58, 0.58, 8.8, 9.7, 10.4], "optB88-vdW": [0.37, 0.37, 11.0, 11.5, 11.9], "RPBE": [0.25, 0.25, 12.2, 12.6, 12.8], "log10_prefactor": 14.8}, {"step": "W* → W(s)", "reaction_energy_eV": {"rev-vdW-DF2": -1.3, "r²SCAN+rVV10": -1.36, "optB88-vdW": -1.22, "RPBE": -1.2}}]}, {"dose": "Al(CH3)3", "sum": "2 C2* + 4 H* + 4 N* → 2 C2H2(g) + 2 N2(g)", "steps": [{"step": "C2* + H* → CHC*", "times": "2", "rev-vdW-DF2": [0.15, 1.16, 1.2, 3.4, 4.9], "r²SCAN+rVV10": [0.28, 1.31, -0.4, 2.0, 3.7], "optB88-vdW": [0.13, 1.17, 1.1, 3.3, 4.8], "RPBE": [0.12, 1.2, 0.8, 3.0, 4.6], "bonds_at_the_saddle": "C–H 1.61 Å", "log10_prefactor": 13.6}, {"step": "CHC* + H* → C2H2*", "times": "2", "rev-vdW-DF2": [0.01, 1.15, 1.4, 3.6, 5.1], "r²SCAN+rVV10": [0.11, 1.32, -0.4, 2.1, 3.8], "optB88-vdW": [-0.02, 1.16, 1.4, 3.5, 5.0], "RPBE": [-0.02, 1.19, 1.0, 3.2, 4.8], "bonds_at_the_saddle": "C–H 1.66 Å", "log10_prefactor": 13.7}, {"step": "C2H2* → C2H2(g)", "times": "2", "rev-vdW-DF2": [4.53, 4.53, -30.6, -22.2, -16.4], "r²SCAN+rVV10": [5.02, 5.02, -35.8, -26.5, -20.1], "optB88-vdW": [4.32, 4.32, -28.4, -20.5, -14.9], "RPBE": [3.84, 3.84, -23.3, -16.2, -11.3], "log10_prefactor": 17.6}, {"step": "2 N* → N2*", "times": "2", "rev-vdW-DF2": [2.17, 2.52, -13.3, -8.6, -5.3], "r²SCAN+rVV10": [2.31, 2.74, -15.6, -10.6, -7.0], "optB88-vdW": [2.24, 2.54, -13.4, -8.8, -5.5], "RPBE": [2.15, 2.49, -12.9, -8.3, -5.1], "bonds_at_the_saddle": "N–N 1.79 Å", "log10_prefactor": 13.5}, {"step": "N2* → N2(g)", "times": "2", "rev-vdW-DF2": [1.7, 1.7, -1.6, 1.5, 3.6], "r²SCAN+rVV10": [2.02, 2.02, -5.1, -1.4, 1.2], "optB88-vdW": [1.55, 1.55, 0.0, 2.8, 4.8], "RPBE": [0.9, 0.9, 6.9, 8.5, 9.7], "log10_prefactor": 16.4}]}]}, "competing_reactions": {"fastest_steps_of_each_reactant_and_ligand": {"W((CH3)3CN)2(N(CH3)2)2*": [{"step": "W((CH3)3CN)2(N(CH3)2)2* → W((CH3)3CN)2(N(CH3)2)* + N(CH3)2*", "values": "as above"}, {"step": "W((CH3)3CN)2(N(CH3)2)2* → W(CH3C(CH2)(CH3)N)((CH3)3CN)(N(CH3)2)2* + H*", "rev-vdW-DF2": [-0.68, 0.55, 8.5, 9.3, 9.8], "r²SCAN+rVV10": [-0.81, 0.58, 8.1, 9.0, 9.6], "optB88-vdW": [-0.56, 0.64, 7.5, 8.5, 9.2], "RPBE": [-0.55, 0.68, 7.1, 8.2, 8.9], "bonds_at_the_saddle": "C–H 1.51 Å", "log10_prefactor": 14.1}, {"step": "W((CH3)3CN)2(N(CH3)2)2* → W((CH3)3CN)2(CH3NCH2)(N(CH3)2)* + H*", "rev-vdW-DF2": [-1.07, 0.54, 8.3, 9.1, 9.7], "r²SCAN+rVV10": [-1.29, 0.51, 8.5, 9.3, 9.8], "optB88-vdW": [-0.92, 0.7, 6.6, 7.7, 8.5], "RPBE": [-1.03, 0.88, 4.7, 6.1, 7.1], "bonds_at_the_saddle": "C–H 1.54 Å", "log10_prefactor": 13.8}, {"step": "W((CH3)3CN)2(N(CH3)2)2* → W((CH3)3CN)2(N(CH3)2)2(g)", "rev-vdW-DF2": [4.58, 4.58, -25.4, -16.9, -10.9], "r²SCAN+rVV10": [5.2, 5.2, -32.0, -22.3, -15.5], "optB88-vdW": [4.61, 4.61, -25.8, -17.2, -11.1], "RPBE": [0.61, 0.61, 13.0, 13.1, 13.1], "log10_prefactor": 23.4}], "Al(CH3)3*": [{"step": "Al(CH3)3* → Al(CH3)2* + CH3*", "rev-vdW-DF2": [-0.66, 0.05, 12.3, 12.4, 12.5], "r²SCAN+rVV10": [-0.7, 0.08, 11.9, 12.2, 12.3], "optB88-vdW": [-0.6, 0.02, 12.6, 12.7, 12.8], "RPBE": [-0.79, 0.0, 13.0, 13.1, 13.1], "bonds_at_the_saddle": "Al–C 2.16 Å", "log10_prefactor": 12.9}, {"step": "Al(CH3)3* → Al(CH3)3(g)", "rev-vdW-DF2": [1.88, 1.88, -0.7, 2.8, 5.2], "r²SCAN+rVV10": [2.29, 2.29, -5.1, -0.9, 2.1], "optB88-vdW": [1.76, 1.76, 0.6, 3.8, 6.1], "RPBE": [0.6, 0.6, 12.9, 13.1, 13.1], "log10_prefactor": 19.3}], "(CH3)3CN*": [{"step": "(CH3)3CN* → CH3C(CH2)(CH3)N* + H*", "rev-vdW-DF2": [-0.32, 0.85, 5.2, 6.5, 7.4], "r²SCAN+rVV10": [-0.48, 0.87, 5.0, 6.4, 7.3], "optB88-vdW": [-0.18, 0.95, 4.1, 5.6, 6.7], "RPBE": [-0.12, 0.98, 3.8, 5.3, 6.4], "bonds_at_the_saddle": "C–H 1.56 Å", "log10_prefactor": 14.0}], "N(CH3)2*": [{"step": "N(CH3)2* → CH3NCH2* + H*", "values": "as above"}], "CH3*": [{"step": "CH3* → CH2* + H*", "rev-vdW-DF2": [-0.43, 0.58, 8.4, 9.3, 10.0], "r²SCAN+rVV10": [-0.52, 0.62, 8.0, 8.9, 9.6], "optB88-vdW": [-0.39, 0.6, 8.1, 9.1, 9.7], "RPBE": [-0.39, 0.62, 8.0, 9.0, 9.7], "bonds_at_the_saddle": "C–H 1.69 Å", "log10_prefactor": 14.4}, {"step": "CH3* → CH3(g)", "rev-vdW-DF2": [2.71, 2.71, -11.5, -6.5, -3.1], "r²SCAN+rVV10": [2.76, 2.76, -11.9, -6.9, -3.4], "optB88-vdW": [2.58, 2.58, -10.0, -5.3, -2.1], "RPBE": [2.09, 2.09, -4.8, -1.1, 1.5], "log10_prefactor": 17.3}]}, "the_precursor_alone": {"about": "One dose and purge of the precursor on the clean face at 400 °C, in rev-vdW-DF2's simulation.", "gases_given_off_less_taken_up_per_nm2": {"H2(g)": 11, "W((CH3)3CN)2(N(CH3)2)2(g)": -0.76, "N2(g)": 0.04, "CH3C(CH2)CH3(g)": 0.0084}, "left_on_each_nm2": {"C2*": 4.5, "N*": 2.9, "C*": 0.061}, "one_of_its_routes": "W((CH3)3CN)2(N(CH3)2)2(g) → W(s) + 15 H2(g) + 6 C2* + 4 N*", "steps": [{"step": "W((CH3)3CN)2(N(CH3)2)2(g) → W((CH3)3CN)2(N(CH3)2)2*", "values": "as above"}, {"step": "W((CH3)3CN)2(N(CH3)2)2* → W((CH3)3CN)2(N(CH3)2)* + N(CH3)2*", "values": "as above"}, {"step": "W((CH3)3CN)2(N(CH3)2)* → W((CH3)3CN)2* + N(CH3)2*", "values": "as above"}, {"step": "W((CH3)3CN)2* → W(CH3C(CH2)(CH3)N)((CH3)3CN)* + H*", "values": "as above"}, {"step": "W(CH3C(CH2)(CH3)N)((CH3)3CN)* → W((CH3)3CN)* + CH3C(CH2)(CH3)N*", "values": "as above"}, {"step": "W((CH3)3CN)* → W(CH3C(CH2)(CH3)N)* + H*", "values": "as above"}, {"step": "W(CH3C(CH2)(CH3)N)* → W* + CH3C(CH2)(CH3)N*", "values": "as above"}, {"step": "CH3C(CH2)(CH3)N* → CH3C(CH3)N* + CH2*", "times": "2", "rev-vdW-DF2": [-0.38, 0.55, 8.2, 9.2, 9.8], "r²SCAN+rVV10": [-0.45, 0.53, 8.4, 9.3, 9.9], "optB88-vdW": [-0.34, 0.59, 7.8, 8.8, 9.5], "RPBE": [-0.37, 0.59, 7.7, 8.7, 9.5], "bonds_at_the_saddle": "C–C 2.09 Å", "log10_prefactor": 14.0}, {"step": "CH3C(CH3)N* → CH3C(CH2)N* + H*", "times": "2", "rev-vdW-DF2": [-0.7, 0.57, 8.0, 8.9, 9.5], "r²SCAN+rVV10": [-0.9, 0.59, 7.8, 8.7, 9.3], "optB88-vdW": [-0.58, 0.65, 7.2, 8.2, 8.9], "RPBE": [-0.59, 0.64, 7.3, 8.3, 9.0], "bonds_at_the_saddle": "C–H 1.54 Å", "log10_prefactor": 13.9}, {"step": "CH3C(CH2)N* → CH3C(CH)N* + H*", "times": "2", "rev-vdW-DF2": [-0.54, 0.35, 10.4, 10.9, 11.2], "r²SCAN+rVV10": [-0.64, 0.35, 10.4, 10.9, 11.3], "optB88-vdW": [-0.54, 0.39, 10.0, 10.6, 11.0], "RPBE": [-0.55, 0.37, 10.2, 10.7, 11.1], "bonds_at_the_saddle": "C–H 1.53 Å", "log10_prefactor": 14.0}, {"step": "CH3C(CH)N* → CH3CN* + CH*", "times": "2", "rev-vdW-DF2": [-0.93, 0.64, 7.1, 8.2, 8.9], "r²SCAN+rVV10": [-1.23, 0.55, 8.1, 9.0, 9.6], "optB88-vdW": [-0.84, 0.73, 6.1, 7.3, 8.2], "RPBE": [-0.96, 0.71, 6.3, 7.6, 8.4], "bonds_at_the_saddle": "C–C 1.91 Å", "log10_prefactor": 13.8}, {"step": "N(CH3)2* → CH3NCH2* + H*", "times": "2", "values": "as above"}, {"step": "CH3NCH2* → CH3NCH* + H*", "times": "2", "values": "as above"}, {"step": "CH3NCH* → CH3N* + CH*", "times": "2", "values": "as above"}, {"step": "CH3CN* → CH2CN* + H*", "times": "2", "rev-vdW-DF2": [0.31, 0.92, 4.6, 6.1, 7.1], "r²SCAN+rVV10": [0.25, 0.96, 4.1, 5.7, 6.8], "optB88-vdW": [0.38, 1.0, 3.7, 5.4, 6.5], "RPBE": [0.41, 1.05, 3.2, 4.9, 6.1], "bonds_at_the_saddle": "C–H 1.59 Å", "log10_prefactor": 14.1}, {"step": "CH2CN* → CHCN* + H*", "times": "2", "rev-vdW-DF2": [-0.27, 0.78, 6.0, 7.2, 8.1], "r²SCAN+rVV10": [-0.45, 0.71, 6.8, 7.9, 8.6], "optB88-vdW": [-0.16, 0.89, 4.8, 6.2, 7.2], "RPBE": [-0.13, 0.92, 4.5, 6.0, 7.0], "bonds_at_the_saddle": "C–H 1.43 Å", "log10_prefactor": 14.1}, {"step": "CHCN* → CN* + CH*", "times": "2", "rev-vdW-DF2": [-1.27, 0.35, 9.8, 10.4, 10.8], "r²SCAN+rVV10": [-1.48, 0.36, 9.7, 10.3, 10.8], "optB88-vdW": [-1.31, 0.33, 10.0, 10.6, 11.0], "RPBE": [-1.34, 0.35, 9.8, 10.4, 10.8], "bonds_at_the_saddle": "C–C 1.94 Å", "log10_prefactor": 13.5}, {"step": "CH3N* → CH2N* + H*", "times": "2", "values": "as above"}, {"step": "CH2N* → HCN* + H*", "times": "2", "values": "as above"}, {"step": "HCN* → CH* + N*", "times": "2", "rev-vdW-DF2": [-0.8, 0.97, 3.3, 5.0, 6.3], "r²SCAN+rVV10": [-0.92, 1.04, 2.6, 4.5, 5.8], "optB88-vdW": [-0.84, 0.92, 3.9, 5.5, 6.7], "RPBE": [-0.83, 0.98, 3.2, 5.0, 6.2], "bonds_at_the_saddle": "C–N 2.00 Å", "log10_prefactor": 13.6}, {"step": "CN* → C* + N*", "times": "2", "values": "as above"}, {"step": "CH2* → CH* + H*", "times": "2", "rev-vdW-DF2": [-0.88, 0.18, 11.9, 12.1, 12.2], "r²SCAN+rVV10": [-1.08, 0.09, 12.8, 12.9, 12.9], "optB88-vdW": [-0.86, 0.22, 11.4, 11.7, 11.9], "RPBE": [-0.92, 0.15, 12.2, 12.3, 12.5], "bonds_at_the_saddle": "C–H 1.46 Å", "log10_prefactor": 13.7}, {"step": "CH* → C* + H*", "times": "10", "values": "as above"}, {"step": "2 C* → C2*", "times": "6", "values": "as above"}, {"step": "2 H* → H2*", "times": "15", "values": "as above"}, {"step": "H2* → H2(g)", "times": "15", "values": "as above"}, {"step": "W* → W(s)", "values": "as above"}]}, "by_thermodynamics": {"about": "Each reactant's most favourable overall reaction by itself or with the film, whatever its rate, among the calculated solids and this network's gases, by rev-vdW-DF2's free energy at 300 °C.", "W((CH3)3CN)2(N(CH3)2)2": {"reaction": "19 W(s) + W((CH3)3CN)2(N(CH3)2)2(g) → 4 W2N(s) + 12 WC(s) + 15 H2(g)", "electronic energy, and free energy at 200, 300 and 400 °C with each gas at 1 bar, in eV": {"rev-vdW-DF2": [-3.32, -14.01, -15.5, -17.01], "r²SCAN+rVV10": [-1.7, -12.39, -13.88, -15.39], "optB88-vdW": [-2.78, -13.46, -14.96, -16.47], "RPBE": [2.72, -7.97, -9.46, -10.97]}, "agreement": "The functionals agree on the sign at 300 °C, where they differ by up to 6.04 eV, or 45% of its mean size."}, "Al(CH3)3": {"reaction": "13/4 W(s) + Al(CH3)3(g) → 1/4 WAl4(s) + 3 WC(s) + 9/2 H2(g)", "electronic energy, and free energy at 200, 300 and 400 °C with each gas at 1 bar, in eV": {"rev-vdW-DF2": [-0.54, -2.71, -3.0, -3.29], "r²SCAN+rVV10": [-0.1, -2.28, -2.56, -2.85], "optB88-vdW": [-0.28, -2.45, -2.74, -3.03], "RPBE": [0.83, -1.34, -1.63, -1.92]}, "agreement": "The functionals agree on the sign at 300 °C, where they differ by up to 1.37 eV, or 55% of its mean size."}}, "decomposition_in_the_gas": {"method": "Single points in Gaussian bases in our DFT code, on PBE0-D3(BJ) structures, for the single steps that a search with the learned potential OrbMol-v2 found likeliest. Saddles have transition-state theory's rates, and bonds that break without one a ceiling, from rejoining at every collision. The rates are for 10 Pa of the vapour in 100 Pa of N2, and are forward ones alone, so less is lost where the products rejoin. Surfaces, chains and routes of several steps aren't counted, and can be far faster. Against 5 measured rates of silanes' and aluminium alkyls' eliminations at high pressure, the rates were off by a mean factor of 18.1 in ωB97M-V, 19.8 in PBE0-D3(BJ) and 86.0 in r²SCAN-D4. As free-energy barriers, in ωB97M-V, 8 differences between them of over 0.2 eV (0.68 on average) were 29% off, and 100% had the right sign. So ωB97M-V missed our pass mark (tenfold, with differences under 50% off and 85% right in sign). No transition metal's rate was checked, nor the slowing at low pressure. These rates aren't in the simulation.", "W((CH3)3CN)2(N(CH3)2)2": {"fastest_at_400_°C": "W((CH3)3CN)2(N(CH3)2)2 → W((CH3)3CN)2(CH3NCH2) + HN(CH3)2", "log10 of the calculated channels' forward rate per second at 200, 300 and 400 °C": {"ωB97M-V": [-10.3, -5.3, -1.9], "PBE0-D3(BJ)": [-10.3, -5.1, -1.4], "r²SCAN-D4": [-8.5, -3.5, -0.1], "ωB97M(2)": [-10.2, -5.3, -1.8]}}, "Al(CH3)3": {"fastest_at_400_°C": "Al(CH3)3 → Al(CH3)2 + CH3", "log10 of a ceiling on the calculated channels' forward rate per second at 200, 300 and 400 °C": {"ωB97M-V": [-21.6, -14.8, -9.9], "PBE0-D3(BJ)": [-18.9, -12.6, -8.1], "r²SCAN-D4": [-17.6, -11.4, -7.1], "ωB97M(2)": [-21.1, -14.3, -9.6], "CCSD(T)": [-20.3, -13.7, -9.0]}}}}, "simulated_growth": {"about": "Simulated every 25 °C. Growth is the metal's atoms a nm² in the last cycle, and counts from 0.15. It's unlimited, as in chemical vapour deposition, if it's over 30 or if a dose of the precursor by itself still deposits over a quarter as much after 200 to 1,900 s of it, on the shared steps, which lack any traps or routes that this cycle's add. That deposit may then still be changing, by tenfold or more. What one reactant deposits otherwise is named at about that share, and etching is a net loss of the metal. Such rates assume an endless supply of gas. Self-limited growth needn't be saturated, since the cycle may clear the residues that stop a reactant by itself. A window is where growth is self-limited, the metal's share of the deposit is within 9 at.% of the film's, the precursor doesn't go on depositing with its residues, and no foreign solid is named. One is named only if it's favoured at the end of every dose (in unlimited growth, of the precursor's), among the elements and the incomplete set of compounds, nearly all binary, that were calculated. The face also has to hold over one atom a nm² of each of its foreign elements, even if only in whole ligands, so a solid may be favoured within a window too. Of several, the one that gains most for each of its atoms is named, though another may be more stable. All four functionals put every checked deposition from a halide, a carbonyl or RuO4 too far uphill, by about half of its enthalpy's mean size, so a lack of growth, or etching, may be false even where they agree.", "doubt": "The precursor's carbon has no sink in the model's main runs, so any that stays shuts the face, and limits the growth by assumption. A lack of deposition by the precursor alone, or a window's upper end, is therefore no sign that it's stable. In the other limit, if its carbon can also become graphite with no barrier, which may be too easy, the precursor alone first goes on depositing at 450 °C in rev-vdW-DF2. Only bare C atoms and chains become graphite, so any other fragments can jam the face, and delay that by over 100 K.", "rev-vdW-DF2": {"outcomes": {"50 to 650 °C": "no growth of W, with solid C favoured"}, "°C": [100, 150, 200, 250, 300, 350, 400], "W in a cycle": [0, 0, 0, 0, 0, 0, 0], "W from the precursor alone, with no sink for its carbon": [0, 0, 0, 0, 0, 0, 0], "W from the precursor alone, if its residues can form solids, and its carbon graphite, with no barrier": [0, 0, 0, 0, 0, 0, 0.022], "C left in broken ligands by its first dose": [12, 12, 11, 10, 10, 9.5, 9.0], "at_400_°C_where_the_cycles_give_no_growth": {"left_on_each_nm2": {"Al(CH3)*": 8.8, "C2*": 7.0, "Al*": 3.5}}}, "r²SCAN+rVV10": {"outcomes": {"50 to 650 °C": "no growth of W, with solid C favoured"}, "°C": [100, 150, 200, 250, 300, 350, 400], "W in a cycle": [0, 0, 0, 0, 0, 0, 0], "W from the precursor alone, with no sink for its carbon": [0, 0, 0, 0, 0, 0, 0], "W from the precursor alone, if its residues can form solids, and its carbon graphite, with no barrier": [0, 0, 0, 0, 0, 0, 0], "C left in broken ligands by its first dose": [11, 12, 11, 10, 10, 9.8, 9.5], "at_400_°C_where_the_cycles_give_no_growth": {"left_on_each_nm2": {"Al*": 14, "Al(CH3)*": 8.9, "C2*": 7.0}}}, "optB88-vdW": {"outcomes": {"50 to 650 °C": "no growth of W, with solid C favoured"}, "°C": [100, 150, 200, 250, 300, 350, 400], "W in a cycle": [0, 0, 0, 0, 0, 0, 0], "W from the precursor alone, with no sink for its carbon": [0, 0, 0, 0, 0, 0, 0], "W from the precursor alone, if its residues can form solids, and its carbon graphite, with no barrier": [0, 0, 0, 0, 0, 0, 0.022], "C left in broken ligands by its first dose": [9.0, 12, 11, 10, 9.8, 9.5, 8.8], "at_400_°C_where_the_cycles_give_no_growth": {"left_on_each_nm2": {"Al(CH3)*": 8.8, "C2*": 7.0, "Al*": 5.5}}}, "RPBE": {"outcomes": {"50 to 650 °C": "no growth of W, with solid C favoured"}, "°C": [100, 150, 200, 250, 300, 350, 400], "W in a cycle": [0, 0, 0, 0, 0, 0, 0], "W from the precursor alone, with no sink for its carbon": [0, 0, 0, 0, 0, 0, 0], "W from the precursor alone, if its residues can form solids, and its carbon graphite, with no barrier": [0, 0, 0, 0, 0, 0, 0], "C left in broken ligands by its first dose": [1.1, 0.96, 1.1, 2.8, 2.0, 1.3, 0.81], "at_400_°C_where_the_cycles_give_no_growth": {"left_on_each_nm2": {"C2*": 7.0, "Al(CH3)*": 5.3, "Al*": 4.0}}}, "rev-vdW-DF2, if every adsorbate crowds every other": {"50 to 125 °C": "no growth of W, with solid WC favoured", "150 to 250 °C": "no growth of W, with solid C favoured", "275 to 650 °C": "no growth of W, with solid WC favoured"}}, "one_simulated_cycle": {"about": "Cycle 100 of rev-vdW-DF2's simulation at 400 °C, on each nm². Only the largest amounts are given.", "doses": [{"dose": "W((CH3)3CN)2(N(CH3)2)2", "gases_given_off_less_taken_up": {}, "left_after_its_purge": {"Al(CH3)*": 8.8, "C2*": 7.0, "Al*": 3.5}}, {"dose": "Al(CH3)3", "gases_given_off_less_taken_up": {}, "left_after_its_purge": {"Al(CH3)*": 8.8, "C2*": 7.0, "Al*": 3.5}}]}, "simulated_window_up_to_400_°C": {"rev-vdW-DF2": "none", "r²SCAN+rVV10": "none", "optB88-vdW": "none", "RPBE": "none", "agreement": "No functional has one.", "rev-vdW-DF2, if every adsorbate crowds every other": "none"}}